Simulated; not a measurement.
{"formula": "TiAg3Au12", "space_group": "P4/mmm", "property": "magnetic ground state among collinear orders", "method": {"name": "r²SCAN", "program": "dft", "known_error": "On metals with no moment on V to Ni or in an f shell in our tests, it told rightly whether a magnet has a net moment or is an antiferromagnet in 4 of 7, gave moments to 7 of 18 that have no magnetic order, and made weak magnets' moments several times too large. Its competing phases and elements may have used any of our builds. Put on one zero, their energies agreed within 0.13 meV per atom in nine of ten, but about one magnetic run in fifty ended in another state."}, "notes": ["The moments are spins alone, and a site's is that within a sphere whose radius is about 0.4 of its atom's shortest bond.", "The values with spin–orbit coupling rest on a further run, with no atom moved and the spins started along c. All the others leave it out.", "r²SCAN can give a metal moments that are too large, or that the real one lacks, and can choose the wrong order."], "caution": "Some of these results are doubtful; see the notes after them.", "structure": {"cell": {"a": 4.112, "c": 16.455}, "sites": [["Ti", "1a", 0, 0, 0], ["Ag", "1b", 0, 0, 0.5], ["Ag", "2g", 0, 0, 0.2496], ["Au", "1c", 0.5, 0.5, 0], ["Au", "1d", 0.5, 0.5, 0.5], ["Au", "2h", 0.5, 0.5, 0.2492], ["Au", "4i", 0, 0.5, 0.1218], ["Au", "4i", 0, 0.5, 0.3746]], "relaxed_in": "r²SCAN", "starting_structure": "a calculated one from the Alexandria database"}, "values": {"magnetic_order": "antiferromagnetic", "kind_of_order_is_decided_in_this_method": true, "net_moment_μB_per_formula_unit": 0.0, "site_moments_μB": {"Ti": [1.05, -1.05]}, "with_spin_orbit": {"sizes_of_spin_moments_μB": {"Ti": 0.92}}, "without_it_on_the_same_k_points": {"sizes_of_spin_moments_μB": {"Ti": 0.97}}, "list_of_orders": [{"order": "the ground state's order (spins opposed in all of the Ti–Ti pairs at 4.11 Å and none at 16.46 Å)", "energy_meV_per_magnetic_atom": -11.3}, {"order": "spins opposed in all of the Ti–Ti pairs at 4.11 Å and all at 16.46 Å", "energy_meV_per_magnetic_atom": -8.7}, {"order": "parallel spins", "energy_meV_per_magnetic_atom": 0}, {"order": "spins opposed in none of the Ti–Ti pairs at 4.11 Å and all at 16.46 Å", "energy_meV_per_magnetic_atom": 21}]}, "ground_state": {"method": "r²SCAN", "program": "dft", "energy_above_hull_meV_per_atom": 35}, "notes_on_the_results": {"notes": ["By their coarse meshes of k-points, the list's energies can be several meV off.", "Spins are opposed in all of the Ti–Ti pairs at 4.11 Å and in none at 5.82 Å. The spins form alternating (110) layers, 2.9 Å apart.", "This is the lowest state found from seven collinear starts. The list's distances and energies, per Ti, are from rougher runs with fewer k-points, on the structure relaxed from parallel spins. With the full k-points, and relaxed only where that promised a gain, this state lies 37 meV per Ti below parallel spins. Relaxing this order promised next to no gain, so its structure is the one to which the parallel start relaxed. The list leaves out further states, from +76 up."]}}